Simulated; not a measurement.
{"what": "the In 3d, Ga 2p and O 1s XPS lines at a defect", "defect": "a vacancy of O", "place": "1.3 Å into the amorphous InGaZnO₄ from interface 1, amorphous InGaZnO₄ under amorphous SiO₂", "stack": "amorphous SiO₂ on amorphous InGaZnO₄", "series": ["XPS lines: the O vacancy in a stack of amorphous SiO₂ on amorphous InGaZnO₄, by its depth at interface 1, amorphous InGaZnO₄ under amorphous SiO₂"], "model": "The clean cell has 245 atoms and is 11.0 × 11.0 Å in the plane. It repeats 14 Å of amorphous InGaZnO₄ and 12 Å of amorphous SiO₂, with no vacuum. The periodic stack has 14 Å of amorphous InGaZnO₄ and 12 Å of amorphous SiO₂, with two abrupt interfaces and no hydrogen. Both glasses were melted and quenched together, with walls to keep their cations from mixing, on the learned potential NEP89, and then annealed on the learned potential PET-MAD, while a restraint kept the layers from polarising along the normal. This one was chosen from 8 that r²SCAN relaxed, by their energies, gaps, built-in fields and odd coordinations. r²SCAN aged it by keeping whichever of 644 local disturbances lowered it, and relaxed its atoms and its period at a fixed area. The disorder of so small a cell leaves a built-in field of about 0.6 V/nm in the amorphous SiO₂, in r²SCAN. It is one model of many possible local structures.", "method": "XPS binding energies by ΔSCF in VASP 6.6.1, with plane waves to 420 eV and PAW potentials, in the screened hybrid HSE06, the meta-GGA r²SCAN and the GGA PBEsol, each self-consistent. A binding energy is the total energy with one core electron taken from one atom, less the ground state's, with the atoms held. The valence electrons relax about the hole. The hole is spherical and has no spin, and the other core electrons are frozen, so there are no multiplets, spin–orbit splittings, satellites or widths. The structures were relaxed beforehand in our DFT code's HSE06. The runs have the one k-point (¼, ¼, ¼). The electron leaves the cell, and the hole's periodic images are removed by this study's own solution of Komsa and Pasquarello's model, with the layers' calculated optical permittivities. That leaves a lone hole at its nearest interface, with the thick layer on each side going on for ever, and with any layer of under 8.5 Å between them as it is. No layer has free carriers. The defect has the lowest form that a search found near its site, from starts that were built by rule or proposed by learned potentials. It's named as it was built, and its bonds show what it became. Only a few of the added and near atoms have a hole. Most near ones were picked for a bond to an added atom or for the largest change of their potential in our DFT code, so they aren't typical. Each charge has the spin that a search for lower electronic states found in our DFT code, and keeps it with the hole. Of the charges that stayed at the defect, those given are up to three that HSE06 has lowest as the Fermi level crosses the upper half of the gap of amorphous InGaZnO₄, with the one at its top, and the neutral one of a bare O vacancy. None under −4 was tried, and those over +4 only for some impurities and added protons. The defect's own images are removed by that model too, with static permittivities, and its cell is lined up with the clean stack at the far atoms. The PAW files are Ga_d, In_d, O, Si_GW and Zn. VASP's warning from BRMIX comes once, as a charged cell's run starts from neutral atoms' densities, and is harmless there. Where mixing didn't settle, a run went on by direct minimisation, and any error from FEXCP is that first try's.", "known_errors": "Against measurements, this study's HSE06 values (r²SCAN's at metals) were off on average by 0.32 eV (28.4%) in 55 shifts of atoms at interfaces or defects (with the right sign in 50 of the 51 of 0.3 eV or more), 0.33 eV (12.1%) in 16 shifts between layers (with the right sign in 16 of the 16 of 0.3 eV or more) and 0.42 eV (42% of a typical shift of 1 eV) in 38 lines counted from another element's or from a metal's Fermi level. Our marks are 25% with nine right signs in ten for each of the first two groups, and 0.5 eV for the third. By those, the first misses. Without GeO₂'s values, whose miss led us to change Ge's PAW file, the first group was 0.29 eV (26.6%) off, and the first misses. 49 more measured values have no calculated one. A measured peak's assignment to a bonding is itself often inferred, and some were measured on another shell, as Ga's and Ge's 3d. Of the shifts in the first two groups, In's 2 were 0.20 eV (41%) off, too small; Ga's 6 were 0.39 eV (55%) off, too small; O's 12 were 0.50 eV (32.1%) off. As a test of the frozen core, HSE06's shifts between gas molecules were set against all-electron ΔSCF in PySCF: In 3d was, in one shift, within 0.01 eV (1%); Ga 2p was, on average over 2 shifts, 0.08 eV (5%) too large; O 1s was, on average over 15 shifts, 0.02 eV (1%) off. In r²SCAN, a cell of twice the area moved six shifts in three clean stacks by up to 0.04 eV (4% of a shift of 1 eV), and a 4 × 4 mesh of k-points by up to 0.01. A shift between two layers includes this model's interface dipole. Its error can only be judged from the band offsets, which have the functional's own error too. In our DFT code's HSE06 its barrier for holes from amorphous InGaZnO₄ into amorphous SiO₂, as a mean over its interfaces, is 0.81 eV (51%) under one laboratory's measurement. Over this study's defects the size checks average 0.02, 0.03 and 0.07 eV at charges 0, ±1 and ±2 (about 9, 3 and 6% of the initial-state changes), though far-reaching forms have none. At ±3 and ±4, where few have one, the correction for the defect's images averages 0.4 eV (25%). No higher charge has one, so those are the least sure. ", "notes": ["With the defect in charge +2, In30 lies 1.3 Å from its own site in the clean stack; Ga14 lies 1.3 Å from its own site in the clean stack; 6 bonds beyond the defect's own atoms have formed or broken, so the changes include a rearrangement of the stack.", "With the defect in charge 0, 7 bonds beyond the defect's own atoms have formed or broken, so the changes include a rearrangement of the stack."], "conventions": "A shift is positive where the binding energy is higher, and counts from a layer's mean line in the clean stack: In 3d, Ga 2p and O 1s from that of the amorphous InGaZnO₄. A mean line is that of the layer's regular inner atoms, with their mean initial state and the mean screening of up to three of them. A shift's initial-state part is that of the core's Kohn–Sham level in the ground state, and its final-state part is the rest, which comes from how the hole is screened. Each binding energy is calculated as a difference from the same line in a gas, and put on an absolute scale by the measured O 1s at 539.9 eV in H₂O (as given in Huang, J. Chem. Theory Comput., 20, 7990, 2024). A shift uses no measured value. The valence edge of amorphous InGaZnO₄ is its bulk's, at the layer's middle in the clean stack, in each functional's own bands, and a crystal's includes spin–orbit coupling. Its distance from this cell's last filled level is our DFT code's, with r²SCAN's for PBEsol. A measurement from the Fermi level is higher by that level's height over the edge. An IAO charge is an atom's charge in our DFT code's intrinsic atomic orbitals, in HSE06, without the hole. Atoms keep their numbers in the clean stack. A depth counts from the plane that divides two layers, which an interface's own atoms can lie on either side of. Interface 1 is amorphous InGaZnO₄ under amorphous SiO₂. Interface 2 is amorphous InGaZnO₄ over amorphous SiO₂. Added atoms follow the last. A change is an atom's binding energy with the defect, less its own in the clean stack. Places in Å count from the defect's centre, with z across the layers. In the model of the images the defect is three Gaussian charges of either sign, at that centre and 4 Å above and below it, which add up to its own and are fitted to the far atoms' levels. A size check is what a cell of twice the area, relaxed again, would add to a line's initial-state part, going by the potential at that atom in our DFT code's HSE06. The values don't include it.", "mean_lines_of_the_clean_stack": [{"line": "In 3d", "layer": "amorphous InGaZnO₄", "inner_atoms": 8, "of_which_a_hole_counts_in_the_mean": 3, "shift_eV": "the zero", "In 3d binding energy from the valence edge of amorphous InGaZnO₄, less that of gaseous InCl₃ from the vacuum, eV": {"HSE06": -11.27, "r²SCAN": -10.46, "PBEsol": -10.17}, "standard_deviation_of_their_initial_state_shifts_in_PBEsol_eV": 0.14, "slope_of_the_layer's_initial_state_shifts_along_z_in_PBEsol_eV_per_nm": -0.1, "part of the line that is screening by the other layers, in the continuum model, eV": 0.06}, {"line": "Ga 2p", "layer": "amorphous InGaZnO₄", "inner_atoms": 13, "of_which_a_hole_counts_in_the_mean": 3, "shift_eV": "the zero", "Ga 2p binding energy from the valence edge of amorphous InGaZnO₄, less that of gaseous GaCl₃ from the vacuum, eV": {"HSE06": -11.17, "r²SCAN": -10.38, "PBEsol": -10.08}, "standard_deviation_of_their_initial_state_shifts_in_PBEsol_eV": 0.16, "slope_of_the_layer's_initial_state_shifts_along_z_in_PBEsol_eV_per_nm": -0.1, "part of the line that is screening by the other layers, in the continuum model, eV": 0.05}, {"line": "O 1s", "layer": "amorphous InGaZnO₄", "inner_atoms": 48, "of_which_a_hole_counts_in_the_mean": 3, "shift_eV": "the zero", "O 1s binding energy from the valence edge of amorphous InGaZnO₄, eV": {"HSE06": 527.8, "r²SCAN": 528.65, "PBEsol": 529.04}, "standard_deviation_of_their_initial_state_shifts_in_PBEsol_eV": 0.29, "slope_of_the_layer's_initial_state_shifts_along_z_in_PBEsol_eV_per_nm": -0.1, "part of the line that is screening by the other layers, in the continuum model, eV": 0.04}, {"line": "O 1s", "layer": "amorphous SiO₂", "inner_atoms": 37, "of_which_a_hole_counts_in_the_mean": 3, "shift_eV": {"HSE06": 1.6, "r²SCAN": 1.64, "PBEsol": 1.53}, "O 1s binding energy from the valence edge of amorphous InGaZnO₄, eV": {"HSE06": 529.41, "r²SCAN": 530.29, "PBEsol": 530.57}, "standard_deviation_of_their_initial_state_shifts_in_PBEsol_eV": 0.22, "slope_of_the_layer's_initial_state_shifts_along_z_in_PBEsol_eV_per_nm": 0.53, "part of the line that is screening by the other layers, in the continuum model, eV": -0.09}], "the_same_atoms_in_the_clean_stack": [{"atom": "In30", "place": "0.1 Å into the amorphous SiO₂ from interface 1", "bonds_angstrom": {"O107": 1.995, "O127": 2.078, "O123": 2.137, "O176": 2.194, "O202": 2.325}, "iao_charge": 1.3, "In 3d shift, eV": {"HSE06": 0.06, "r²SCAN": 0.06, "PBEsol": 0.05}, "parts_of_PBEsol's_shift_eV": {"initial_state": -0.22, "final_state": 0.27}}, {"atom": "Ga14", "place": "2.6 Å into the amorphous InGaZnO₄ from interface 1", "bonds_angstrom": {"O130": 1.831, "O61": 1.84, "O123": 1.844, "O72": 1.894}, "iao_charge": 1.07, "Ga 2p shift, eV": {"HSE06": -0.22, "r²SCAN": -0.21, "PBEsol": -0.18}, "parts_of_PBEsol's_shift_eV": {"initial_state": -0.21, "final_state": 0.03}}, {"atom": "O190", "place": "3.2 Å into the amorphous SiO₂ from interface 1", "bonds_angstrom": {"Si162": 1.594, "Si171": 1.598}, "bond_angles_degrees": [149], "iao_charge": -0.91, "O 1s shift, eV": {"HSE06": 1.04, "r²SCAN": 1.09, "PBEsol": 1.02}, "parts_of_PBEsol's_shift_eV": {"initial_state": -0.84, "final_state": 1.86}}, {"atom": "O107", "place": "1.7 Å into the amorphous SiO₂ from interface 1", "bonds_angstrom": {"Si149": 1.569, "In30": 1.995}, "bond_angles_degrees": [129], "iao_charge": -0.91, "O 1s shift, eV": {"HSE06": -0.28, "r²SCAN": -0.24, "PBEsol": -0.28}, "parts_of_PBEsol's_shift_eV": {"initial_state": -1.37, "final_state": 1.09}}], "with_the_defect": [{"charge": "+2", "net_spin_moment_mu_B": 0, "Fermi levels at which our DFT code's HSE06 has it lowest of the charges that stayed at the defect, in eV over the valence edge of amorphous InGaZnO₄ where that layer comes nearest, in a gap of 2.62 eV": [0.0, 2.62], "place": "1.3 Å into the amorphous InGaZnO₄ from interface 1", "new_bonds_angstrom": {"Ga14–O214": 1.93, "In26–O234": 2.45, "In28–O127": 2.23, "In28–O212": 2.26, "In30–O190": 2.34, "In30–O223": 2.23}, "broken_bonds_angstrom": {"In28–O136": 2.77, "In28–O223": 3.27, "In30–O176": 2.85, "Zn48–O214": 3.19}, "atoms_with_a_hole": [{"atom": "In30", "which": "3.4 Å from the defect's centre", "place": "0.6 Å into the amorphous SiO₂ from interface 1", "bonds_angstrom": {"O107": 1.996, "O127": 2.122, "O202": 2.192, "O223": 2.23, "O190": 2.344}, "iao_charge": 1.35, "In 3d shift, eV": {"HSE06": 1.63, "r²SCAN": 1.59, "PBEsol": 1.47}, "parts_of_PBEsol's_shift_eV": {"initial_state": 1.24, "final_state": 0.23}, "change_eV": {"HSE06": 1.57, "r²SCAN": 1.53, "PBEsol": 1.42}, "parts_of_PBEsol's_change_eV": {"initial_state": 1.46, "final_state": -0.04}, "size_check_eV": 0.19}, {"atom": "Ga14", "which": "3.2 Å from the defect's centre", "place": "3.6 Å into the amorphous InGaZnO₄ from interface 1", "bonds_angstrom": {"O130": 1.814, "O61": 1.825, "O72": 1.887, "O214": 1.928}, "iao_charge": 1.09, "Ga 2p shift, eV": {"HSE06": 0.53, "r²SCAN": 0.51, "PBEsol": 0.5}, "parts_of_PBEsol's_shift_eV": {"initial_state": 0.51, "final_state": -0.01}, "change_eV": {"HSE06": 0.75, "r²SCAN": 0.72, "PBEsol": 0.68}, "parts_of_PBEsol's_change_eV": {"initial_state": 0.72, "final_state": -0.04}, "size_check_eV": -0.14}, {"atom": "O190", "which": "5.4 Å from the defect's centre", "place": "2.9 Å into the amorphous SiO₂ from interface 1", "bonds_angstrom": {"Si162": 1.668, "Si171": 1.676, "In30": 2.344}, "bond_angles_degrees": [101, 126, 133], "iao_charge": -0.88, "O 1s shift, eV": {"HSE06": 2.85, "r²SCAN": 2.84, "PBEsol": 2.68}, "parts_of_PBEsol's_shift_eV": {"initial_state": 1.27, "final_state": 1.41}, "change_eV": {"HSE06": 1.81, "r²SCAN": 1.75, "PBEsol": 1.65}, "parts_of_PBEsol's_change_eV": {"initial_state": 2.11, "final_state": -0.46}, "size_check_eV": 0.14}, {"atom": "O107", "which": "2.6 Å from the defect's centre", "place": "1.1 Å into the amorphous SiO₂ from interface 1", "bonds_angstrom": {"Si149": 1.593, "In30": 1.996}, "bond_angles_degrees": [144], "iao_charge": -0.9, "O 1s shift, eV": {"HSE06": 0.8, "r²SCAN": 0.79, "PBEsol": 0.7}, "parts_of_PBEsol's_shift_eV": {"initial_state": -0.3, "final_state": 1.0}, "change_eV": {"HSE06": 1.07, "r²SCAN": 1.03, "PBEsol": 0.97}, "parts_of_PBEsol's_change_eV": {"initial_state": 1.07, "final_state": -0.1}, "size_check_eV": 0.04}], "near_atoms_angstrom": {"In25": [0.0, -2.03, -0.51], "O107": [-1.19, 0.41, 2.33], "O202": [-1.95, -2.03, 0.33], "O203": [-1.0, -1.29, -2.36], "O243": [2.57, 0.89, 1.02], "O72": [1.4, 0.34, -2.58], "O184": [0.65, -2.5, 1.51], "O83": [2.05, -2.02, -0.97], "O61": [-1.15, 1.74, -2.21], "Ga14": [0.65, 2.05, -2.31], "Zn53": [3.12, -0.79, 0.11], "O244": [1.55, -0.59, 3.0], "Si149": [1.86, 2.79], "O105": [0.92, 1.94, 2.69], "In30": [-2.77, -0.74, 1.91], "O130": [1.48, 2.95, -0.97], "Si174": [2.12, 0.85, 2.58], "O190": [-3.23, -0.82, 4.2]}, "PBEsol's initial-state changes of the near atoms' lines, with no hole, eV": {"In25 3d": 1.22, "O107 1s": 1.07, "O202 1s": 1.44, "O203 1s": 0.76, "O243 1s": 0.75, "O72 1s": 0.57, "O184 1s": 0.67, "O83 1s": 0.67, "O61 1s": 0.3, "Ga14 2p": 0.72, "Zn53 2p": 0.46, "O244 1s": 0.6, "Si149 2p": 0.86, "O105 1s": 0.68, "In30 3d": 1.46, "O130 1s": 0.63, "Si174 2p": 0.56}}, {"charge": "0", "net_spin_moment_mu_B": 0, "Fermi levels at which our DFT code's HSE06 has it lowest of the charges that stayed at the defect, in eV over the valence edge of amorphous InGaZnO₄ where that layer comes nearest, in a gap of 2.62 eV": "none", "place": "1.3 Å into the amorphous InGaZnO₄ from interface 1", "new_bonds_angstrom": {"Ga14–In25": 2.59, "In28–O212": 2.18, "In30–O190": 2.43, "In30–O223": 2.26, "In37–O130": 2.15, "In37–O214": 2.47, "Zn52–O188": 1.99}, "broken_bonds_angstrom": {"In28–O223": 3.44, "In30–O176": 2.84, "In37–O188": 3.48, "Zn54–O61": 3.02}, "atoms_with_a_hole": [{"atom": "In30", "which": "3.3 Å from the defect's centre", "place": "0.7 Å into the amorphous SiO₂ from interface 1", "bonds_angstrom": {"O107": 1.976, "O127": 2.032, "O202": 2.184, "O223": 2.257, "O190": 2.433}, "iao_charge": 1.33, "In 3d shift, eV": {"HSE06": 0.56, "r²SCAN": 0.56, "PBEsol": 0.51}, "parts_of_PBEsol's_shift_eV": {"initial_state": 0.27, "final_state": 0.24}, "change_eV": {"HSE06": 0.51, "r²SCAN": 0.5, "PBEsol": 0.45}, "parts_of_PBEsol's_change_eV": {"initial_state": 0.48, "final_state": -0.03}}, {"atom": "Ga14", "which": "1.5 Å from the defect's centre", "place": "2.4 Å into the amorphous InGaZnO₄ from interface 1", "bonds_angstrom": {"O61": 1.823, "O130": 1.91, "O72": 1.944, "In25": 2.591}, "iao_charge": 0.68, "Ga 2p shift, eV": {"HSE06": -0.98, "r²SCAN": -0.93, "PBEsol": -0.79}, "parts_of_PBEsol's_shift_eV": {"initial_state": -0.22, "final_state": -0.57}, "change_eV": {"HSE06": -0.76, "r²SCAN": -0.72, "PBEsol": -0.62}, "parts_of_PBEsol's_change_eV": {"initial_state": -0.01, "final_state": -0.61}}, {"atom": "O190", "which": "5.4 Å from the defect's centre", "place": "3.0 Å into the amorphous SiO₂ from interface 1", "bonds_angstrom": {"Si162": 1.644, "Si171": 1.657, "In30": 2.433}, "bond_angles_degrees": [103, 120, 137], "iao_charge": -0.89, "O 1s shift, eV": {"HSE06": 1.96, "r²SCAN": 1.99, "PBEsol": 1.87}, "parts_of_PBEsol's_shift_eV": {"initial_state": 0.33, "final_state": 1.54}, "change_eV": {"HSE06": 0.93, "r²SCAN": 0.91, "PBEsol": 0.85}, "parts_of_PBEsol's_change_eV": {"initial_state": 1.17, "final_state": -0.32}}, {"atom": "O107", "which": "2.7 Å from the defect's centre", "place": "1.2 Å into the amorphous SiO₂ from interface 1", "bonds_angstrom": {"Si149": 1.578, "In30": 1.976}, "bond_angles_degrees": [153], "iao_charge": -0.91, "O 1s shift, eV": {"HSE06": 0.05, "r²SCAN": 0.07, "PBEsol": 0.02}, "parts_of_PBEsol's_shift_eV": {"initial_state": -1.0, "final_state": 1.02}, "change_eV": {"HSE06": 0.32, "r²SCAN": 0.31, "PBEsol": 0.3}, "parts_of_PBEsol's_change_eV": {"initial_state": 0.38, "final_state": -0.08}}], "near_atoms_angstrom": {"Ga14": [0.44, 0.92, -1.16], "In25": [0.13, -1.55, -0.44], "O107": [-1.15, 0.51, 2.44], "O202": [-1.97, -1.95, 0.21], "O61": [-0.97, 1.86, -1.83], "O130": [1.56, 2.44], "O243": [2.74, 0.7, 1.06], "O184": [0.69, -2.63, 1.37], "O203": [-1.14, -2.62], "O72": [1.43, 0.36, -2.74], "Zn53": [3.14, -0.98, 0.0], "In30": [-2.59, -0.75, 1.92], "O83": [2.24, -2.1, -1.29], "O244": [1.58, -0.74, 2.93], "O105": [1.04, 1.85, 2.71], "Si174": [2.19, 0.69, 2.57], "O176": [-2.96, 1.73, 0.57], "O190": [-3.14, -0.76, 4.29]}, "PBEsol's initial-state changes of the near atoms' lines, with no hole, eV": {"Ga14 2p": -0.01, "In25 3d": 0.03, "O107 1s": 0.38, "O202 1s": 0.16, "O61 1s": -0.79, "O130 1s": 0.14, "O243 1s": -0.04, "O184 1s": -0.41, "O203 1s": -0.06, "O72 1s": -0.32, "Zn53 2p": -0.04, "In30 3d": 0.48, "O83 1s": -0.42, "O244 1s": -0.14, "O105 1s": 0.03, "Si174 2p": -0.09, "O176 1s": -0.85}}], "agreement_of_the_functionals_on_the_changes": {"margin": 0.1, "all methods": {"on_each_atom's_sign": {"agree": 8, "disagree": 0}, "on_each_pair's_order": {"agree": 28, "disagree": 0}}, "r²SCAN against HSE06": {"on_each_atom's_sign": {"agree": 8, "disagree": 0}, "on_each_pair's_order": {"agree": 28, "disagree": 0}, "mean_difference": -0.0213, "mean_absolute_difference_as_percent_of_the_mean_size": 3.2, "mean_absolute_difference_in_changes_between_atoms_as_percent_of_their_mean_size": 3.6}, "PBEsol against HSE06": {"on_each_atom's_sign": {"agree": 8, "disagree": 0}, "on_each_pair's_order": {"agree": 28, "disagree": 0}, "mean_difference": -0.0625, "mean_absolute_difference_as_percent_of_the_mean_size": 10.1, "mean_absolute_difference_in_changes_between_atoms_as_percent_of_their_mean_size": 11.0}}, "median minutes for one hole on 32 CPUs, with each functional starting from the last one's orbitals": {"PBEsol": 8.8, "r²SCAN": 6.7, "HSE06": 71.6}, "run_times": ["single points of the ground state in VASP, in PBEsol, then r²SCAN, then HSE06, 3 runs (244 to 245 atoms): 4,713 to 6,054 s each on 32 vCPUs (AMD EPYC, Intel Xeon).", "single points with a core hole in VASP, in PBEsol, then r²SCAN, then HSE06, 24 runs (244 to 245 atoms): 2,957 to 9,159 s each on 32 vCPUs (AMD EPYC, Intel Xeon)."]}